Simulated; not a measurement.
{"formula": "BiGaO3", "space_group": "Pcca", "property": "phonon spectrum", "method": {"name": "harmonic phonons by finite displacements in r²SCAN", "program": "The DFT code for the forces and phonopy 4.13 for the interpolation, with our own scripts for the force constants and sums", "known_error": "In our tests of r²SCAN on insulators without moments, the highest optical frequency at Γ, without any longitudinal shift, was typically 1.3% from the measured one (91 crystals) and the entropy at 298 K 1.2% (62), with nine in ten within about 6 and 4%, but one soft polar mode was 30% too low."}, "notes": ["The force constants are from frozen waves at 12 distinct wavevectors, on a superlattice that is at least 10 Å across.", "The LO–TO splitting is from Born charges and ε∞ found by perturbation theory with r²SCAN.", "The sums over the modes are given whether or not the crystal survives to each temperature, and leave out anharmonicity and thermal expansion.", "An instability between the calculated wavevectors could be missed, as could a weak one to a uniform strain.", "The Debye temperature is that of a Debye spectrum with the same mean frequency, and can lie far from the usual one, which rests on the sound waves.", "The dispersion's lines are in the reciprocal axes of the conventional cell, and run from Γ up to the wave that doubles the primitive cell. A point with * is interpolated, which is least sure for the lowest branches, and can make a real mode imaginary. At ζ = 0 the longitudinal modes have their shift for that direction.", "Wavevectors q are in the reciprocal axes of the conventional cell.", "The vibrations are calculated without spin–orbit coupling, which can shift them with such heavy atoms.", "The remaining notes are on the crystal's structure and ground state.", "The measured crystal that matches it was made under high pressure, and may be only metastable at normal pressure.", "With spin–orbit coupling a gap in r²SCAN is usually too narrow, so it needn't be nearer the real one than the gap without."], "caution": "Some of these results are doubtful; see the notes after them.", "structure": {"cell": {"a": 5.433, "b": 5.14, "c": 9.969}, "sites": [["Bi", "4d", 0.25, 0, 0.1106], ["Ga", "4e", 0.25, 0.5, 0.3573], ["O", "4c", 0, 0.3624, 0.25], ["O", "8f", 0.0973, 0.2311, 0.9479]], "relaxed_in": "r²SCAN", "starting_structure": "a measured one from the Crystallography Open Database"}, "values": {"has_imaginary_modes": null, "highest_frequency_cm-1": 738, "optical_frequencies_at_gamma_cm-1": [20, 39, 53, 69, 74, 79, 87, 90, 108, 112, 124, 124, 128, 129, 153, 166, 178, 182, 184, 201, 220, 223, 227, 238, 238, 239, 240, 255, 272, 289, 291, 301, 337, 342, 357, 367, 388, 393, 395, 416, 421, 435, 450, 518, 542, 591, 596, 603, 640, 644, 646, 649, 651, 675, 686, 724, 738], "frequencies_at_zone_boundary_cm-1": {"q = (0, 0, 1/2)": [11, 11, 36, 36, 58, 58, 63, 63, 76, 76, 108, 108, 118, 118, 126, 126, 140, 140, 166, 166, 184, 184, 214, 214, 222, 222, 237, 237, 258, 258, 276, 276, 291, 291, 338, 338, 353, 353, 378, 378, 392, 392, 418, 418, 444, 444, 537, 537, 597, 597, 643, 643, 651, 651, 658, 658, 685, 685, 733, 733], "q = (0, 1/2, 0)": [45, 56, 58, 64, 64, 71, 71, 95, 109, 111, 117, 121, 121, 126, 126, 130, 163, 171, 178, 180, 183, 192, 199, 200, 230, 244, 248, 249, 249, 249, 253, 264, 270, 290, 306, 314, 323, 354, 354, 386, 395, 410, 436, 436, 436, 462, 501, 539, 587, 612, 615, 629, 648, 650, 672, 675, 678, 709, 729, 733], "q = (1/2, 0, 0)": [47, 47, 63, 63, 66, 66, 75, 75, 110, 110, 121, 121, 132, 132, 157, 157, 158, 158, 179, 179, 197, 197, 202, 202, 204, 204, 230, 230, 247, 247, 273, 273, 285, 285, 294, 294, 367, 367, 384, 384, 414, 414, 422, 422, 495, 495, 516, 516, 596, 596, 600, 600, 654, 654, 657, 657, 720, 720, 724, 724], "q = (1/2, 1/2, 0)": [53, 53, 61, 61, 72, 72, 78, 78, 111, 111, 115, 115, 119, 119, 134, 134, 152, 152, 170, 170, 176, 176, 202, 202, 212, 212, 238, 238, 250, 250, 260, 260, 283, 283, 309, 309, 362, 362, 367, 367, 418, 418, 426, 426, 466, 466, 489, 489, 601, 601, 602, 602, 660, 660, 660, 660, 713, 713, 722, 722], "q = (0, 1/2, 1/2)": [54, 54, 63, 63, 65, 65, 92, 92, 99, 99, 120, 120, 122, 122, 128, 128, 161, 161, 182, 182, 190, 190, 214, 214, 223, 223, 243, 243, 245, 245, 261, 261, 292, 292, 306, 306, 345, 345, 360, 360, 414, 414, 428, 428, 439, 439, 527, 527, 600, 600, 622, 622, 649, 649, 673, 673, 692, 692, 731, 731], "q = (1/2, 0, 1/2)": [54, 54, 54, 54, 71, 71, 71, 71, 111, 111, 111, 111, 142, 142, 142, 142, 180, 180, 180, 180, 196, 196, 196, 196, 223, 223, 223, 223, 250, 250, 250, 250, 296, 296, 296, 296, 374, 374, 374, 374, 420, 420, 420, 420, 504, 504, 504, 504, 598, 598, 598, 598, 656, 656, 656, 656, 722, 722, 722, 722], "q = (1/2, 1/2, 1/2)": [62, 62, 62, 62, 73, 73, 73, 73, 115, 115, 115, 115, 124, 124, 124, 124, 164, 164, 164, 164, 186, 186, 186, 186, 220, 220, 220, 220, 259, 259, 259, 259, 297, 297, 297, 297, 366, 366, 366, 366, 420, 420, 420, 420, 478, 478, 478, 478, 602, 602, 602, 602, 660, 660, 660, 660, 718, 718, 718, 718]}, "dispersion_cm-1": {"(ζ, 0, 0)": {"ζ = 0": [0, 0, 0, 28, 39, 53, 69, 74, 87, 90, 106, 108, 112, 123, 124, 128, 148, 153, 166, 178, 182, 185, 201, 220, 223, 227, 238, 239, 240, 245, 255, 272, 289, 291, 301, 337, 357, 367, 388, 393, 395, 416, 421, 435, 450, 504, 518, 542, 594, 596, 603, 640, 644, 646, 651, 675, 686, 707, 724, 738], "ζ = 1/4*": [34, 40, 48, 50, 57, 62, 72, 78, 109, 110, 110, 119, 119, 121, 129, 142, 148, 151, 167, 174, 186, 190, 196, 215, 226, 233, 240, 242, 244, 246, 263, 265, 273, 295, 296, 304, 359, 383, 384, 389, 411, 413, 424, 438, 441, 508, 519, 530, 595, 597, 600, 617, 648, 650, 655, 666, 706, 713, 723, 733], "ζ = 1/2": [47, 47, 63, 63, 66, 66, 75, 75, 110, 110, 121, 121, 132, 132, 157, 157, 158, 158, 179, 179, 197, 197, 202, 202, 204, 204, 230, 230, 247, 247, 273, 273, 285, 285, 294, 294, 367, 367, 384, 384, 414, 414, 422, 422, 495, 495, 516, 516, 596, 596, 600, 600, 654, 654, 657, 657, 720, 720, 724, 724]}, "(0, ζ, 0)": {"ζ = 0": [0, 0, 0, 20, 39, 53, 69, 74, 79, 87, 90, 108, 112, 123, 124, 128, 129, 153, 166, 178, 184, 201, 215, 220, 223, 227, 238, 239, 240, 255, 255, 272, 289, 291, 301, 340, 342, 357, 367, 388, 393, 416, 421, 435, 450, 473, 518, 542, 591, 596, 640, 644, 646, 649, 651, 675, 686, 706, 724, 738], "ζ = 1/4": [36, 40, 64, 64, 66, 67, 75, 76, 77, 79, 106, 122, 123, 125, 131, 136, 142, 152, 165, 184, 184, 202, 206, 212, 226, 230, 242, 242, 244, 248, 258, 269, 278, 293, 309, 335, 346, 350, 351, 371, 397, 414, 429, 435, 444, 468, 510, 540, 588, 600, 633, 638, 648, 649, 663, 673, 680, 707, 727, 736], "ζ = 1/2": [45, 56, 58, 64, 64, 71, 71, 95, 109, 111, 117, 121, 121, 126, 126, 130, 163, 171, 178, 180, 183, 192, 199, 200, 230, 244, 248, 249, 249, 249, 253, 264, 270, 290, 306, 314, 323, 354, 354, 386, 395, 410, 436, 436, 436, 462, 501, 539, 587, 612, 615, 629, 648, 650, 672, 675, 678, 709, 729, 733]}, "(0, 0, ζ)": {"ζ = 0": [0, 0, 0, 20, 39, 53, 69, 74, 79, 87, 90, 108, 112, 123, 124, 128, 129, 158, 166, 178, 182, 184, 201, 220, 223, 227, 238, 238, 239, 255, 272, 289, 291, 292, 337, 342, 351, 357, 367, 388, 393, 395, 416, 421, 435, 450, 532, 542, 591, 603, 640, 644, 646, 649, 651, 675, 682, 686, 727, 738], "ζ = 1/4*": [12, 13, 23, 31, 41, 53, 71, 73, 78, 78, 94, 112, 121, 122, 123, 125, 128, 158, 160, 174, 183, 185, 205, 221, 223, 223, 236, 238, 247, 262, 268, 287, 289, 292, 337, 341, 348, 362, 366, 388, 389, 394, 417, 420, 438, 448, 533, 540, 593, 602, 641, 645, 648, 650, 651, 669, 684, 686, 729, 737], "ζ = 1/2": [11, 11, 36, 36, 58, 58, 63, 63, 76, 76, 108, 108, 118, 118, 126, 126, 140, 140, 166, 166, 184, 184, 214, 214, 222, 222, 237, 237, 258, 258, 276, 276, 291, 291, 338, 338, 353, 353, 378, 378, 392, 392, 418, 418, 444, 444, 537, 537, 597, 597, 643, 643, 651, 651, 658, 658, 685, 685, 733, 733]}}, "density_of_states": {"bin_width_cm-1": 40, "percent_of_modes": [1, 12, 8, 9, 9, 8, 9, 6, 2, 5, 6, 3, 3, 1, 2, 4, 6, 4, 3]}, "mean_frequency_cm-1": 317, "mean_frequency_by_element_cm-1": {"Bi": 109, "Ga": 243, "O": 411}, "debye_temperature_of_the_mean_frequency_K": 609, "widest_gap_cm-1": 45, "branch_groups": [{"branches": 48, "range_cm-1": [0, 542], "kinetic_energy_percent": {"O": 52, "Bi": 25, "Ga": 23}}, {"branches": 12, "range_cm-1": [587, 738], "kinetic_energy_percent": {"O": 92}}], "zero_point_energy_meV_per_atom": 59.0, "vibrational_free_energy_meV_per_atom": {"50 K": 59, "100 K": 56, "200 K": 43, "298 K": 22, "600 K": -79, "1000 K": -269}, "vibrational_entropy_J_per_K_mol_atoms": {"50 K": 2.6, "100 K": 7.6, "200 K": 16.7, "298 K": 24.0, "600 K": 39.3, "1000 K": 51.5}, "isochoric_heat_capacity_J_per_K_mol_atoms": {"50 K": 4.7, "100 K": 9.9, "200 K": 16.5, "298 K": 19.9, "600 K": 23.4, "1000 K": 24.3}, "isochoric_specific_heat_at_298_K_J_per_g_K": 0.304, "mean_on_site_force_constant_N_per_m": {"Bi": 217, "Ga": 329, "O": 197}, "rms_displacement_along_one_axis_at_298_K_Å": null, "rms_displacement_along_one_axis_at_0_K_Å": null, "rms_displacement_by_axis_at_298_K_Å": null}, "ground_state": {"method": "r²SCAN", "program": "dft", "energy_above_hull_meV_per_atom": 16, "magnetic_order": "none"}, "notes_on_the_results": {"notes": ["The optical frequencies at Γ are without the shift of the longitudinal modes, which takes none above the highest.", "The zone's boundary is listed only where a wave doubles the cell. The softest mode there has 50% of its kinetic energy on Bi, 28% on O and 22% on Ga. O moves furthest.", "A mode at Γ or on the zone's boundary is too soft, beside the calculation's noise, to be sure of its frequency or that it's real, so the displacements are unsettled and may be far off, and the sums at 50 to 200 K are less sure than the rest.", "The remaining notes are on the crystal's structure and ground state.", "Only estimates put some other structures of this formula higher, so one may still be lower. They rest partly on a stored DFT result in the DFT code's r²SCAN+rVV10, shifted by a fit to the scale of the DFT code's r²SCAN, and partly on a structure that a learned potential relaxed, and DFT didn't.", "Without spin–orbit coupling, a wide gap in r²SCAN of an oxide of Bi is typically within about 10% of the measured edge of absorption."]}, "run_times": {"this_property": ["r²SCAN single point (20 atoms, 128 k-points): 34 s on 4 vCPUs (AMD EPYC).", "r²SCAN single point, 75 runs: from 13 s (20 atoms, 128 k-points) to 79 s (40 atoms, 64 k-points) on 16 vCPUs (AMD EPYC), summing to 62 min.", "r²SCAN single point, 32 runs (80 atoms, 32 k-points): 1.8 to 2.5 min each on 16 vCPUs (AMD EPYC), summing to 66 min.", "r²SCAN DFPT permittivity and Born charges with their ground state (20 atoms, 72 k-points, further k-points of its own for the field's response): 23 s on 16 vCPUs (AMD EPYC).", "phonopy, phonon spectrum and thermal properties from given force constants (20 atoms): 4 s on 4 vCPUs (AMD EPYC).", "phonopy, phonon density of states from given force constants (20 atoms): 2 s on 4 vCPUs (AMD EPYC).", "phonopy, phonon dispersion from given force constants (20 atoms): 2 s on 4 vCPUs (AMD EPYC).", "Together these used 34 vCPU-hours."]}}